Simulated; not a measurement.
{"material": "HfO2 with Ti on 12.5% of the cation sites, as a (111) film at +2% biaxial strain", "wanted": "its permittivity, stiffness and piezoelectric constants", "series": ["HfO2 with n Ti on cation sites, in a cell of 32 formula units, as a (111) film at +2% strain: the number n changes", "Fluorite oxides with 4 Ti on cation sites, in a cell of 32 formula units, as a (111) film at +2% strain: the host changes", "HfO2 with 4 X on cation sites, in a cell of 32 formula units, as a (111) film at +2% strain: the element X changes", "HfO2 with 4 Ti on cation sites, in a cell of 32 formula units, as a (111) film: the strain changes"], "method": "Plane-wave PAW DFT in our DFT code, at 0 K, in a neutral periodic cell of 32 formula units, Hf28Ti4O64, with a smooth cutoff centred at 570 eV (510 in HSE06). Structures were searched with the learned potential PET-MAD, and relaxed on the forces of r²SCAN+rVV10. The cations are in one fixed quasi-random arrangement. The search for the tetragonal phase leans against forms in which Hf and Zr lose their eighth bond, so such a form can lie lower. The film is a bulk cell with no surfaces, whose plane is held at this strain from the same composition's stress-free polar phase (positive is tensile). It can stretch and shear out of that plane. The other phases are clamped to that plane, each in the lowest of the orientations that fit it best. One that wasn't found may last in an orientation that fits less well. Values in r²SCAN, PBEsol and LDA are each relaxed again in that functional, on its own lattice. Gaps are between the last filled and the first empty level on four k-points that include Γ, after a search for lower electronic states, and HSE06's are on the r²SCAN+rVV10 structures. Optical permittivities and Born charges are by perturbation theory, on k-points that our DFT code refines. The ions' harmonic response, the stiffness and the Berry phases are by finite differences on the k-point (¼, ¼, ¼).", "definitions": "Permittivities are relative and at fixed strain, stiffnesses are at fixed field, and piezoelectric constants are the proper ones. All are those of one domain, with no part from moving walls, hopping defects or a change of phase. Axes 1, 2 and 3 are x, y and z, which lie along or near each cell's a, b and c. In the polar phase a is the long axis, and c points along the polarisation as counted from the fluorite structure. The tetragonal phase has a cell like the fluorite's, and its fourfold axis is that of its largest shift, which is usually a. d33f is along the normal of the film, with the plane across it clamped. A mean is a third of the trace. Stiffnesses are the slopes of the stress in the strained state, and C13 is that of σ3. The effective polar frequency is that at which one vibration with all the Born charges' strength would give the ions' part of the permittivity. The shifts are means along axis 3, for a field or a strain along it, and linearity is tested only there. Coordinations are Hoppe's effective ones.", "known_errors": ["Mean errors of r²SCAN+rVV10 against measurements at room temperature, with marks that were set beforehand: monoclinic and polar fluorites' static permittivity, 17% on 4 values (mark 25%); bulk yttria-stabilised zirconia's static permittivity, 21% on 4 values (mark 20%) and 44% on 1 change with doping, which misses; doped tetragonal and cubic films' static permittivity, 41% on 6 values (mark 25%), which misses; yttria-stabilised zirconia's optical permittivity, 9% on 1 value (mark 10%).", "For HfO2 and its alloys alone, the sizes were off by these amounts: static permittivity −31 to +145% (8 values).", "For ZrO2 and its alloys alone, the sizes were off by these amounts: static permittivity −11 to +27% (6 values); optical permittivity +9% (1 value).", "Laboratories differ by up to about half on these permittivities. Stiffnesses, piezoelectric constants, strained films and uncompensated vacancies weren't checked against measurements.", "Against denser k-meshes, in one or two doped cells, the semilocal permittivities, stiffnesses and e33 moved by 0.2% at most, and the shears' e by under 2%, but the one k-point splits tetragonal HfO2's two equal principal values by up to 6%.", "In 16 polar cells VASP, along our DFT code's patterns of shifts, differed on average by 2.9% in the ions' part of ε33, 3.7% in e33 and 0.6% in C33.", "In 3 doped hafnias, the standard deviation between two or three quasi-random arrangements was 0 to 2% in the monoclinic phase's mean static permittivity, 1 to 5% in the polar one's, 18 to 39% in the tetragonal one's and 7 to 43% in e33.", "In 5 doped zirconias, the standard deviation between two or three quasi-random arrangements was 0 to 1% in the monoclinic phase's mean static permittivity, 1 to 10% in the polar one's, 2 to 7% in the tetragonal one's and 3 to 32% in e33."], "phases": {"polar orthorhombic (Pca2₁)": {"mean_static_permittivity": {"r²SCAN+rVV10": 32.0, "r²SCAN": 33.2, "PBEsol": 35.7, "LDA": 30.0}, "static_permittivity_normal_to_the_film": {"r²SCAN+rVV10": 31.0, "r²SCAN": 36.3, "PBEsol": 33.8, "LDA": 26.0}, "static_permittivity_11_22_33": {"r²SCAN+rVV10": [23.2, 33.8, 39.1], "r²SCAN": [21.9, 35.4, 42.4], "PBEsol": [26.1, 37.9, 43.0], "LDA": [24.1, 33.3, 32.7]}, "mean_optical_permittivity": {"r²SCAN+rVV10": 4.94, "r²SCAN": 4.88, "PBEsol": 5.38, "LDA": 5.45}, "e33_C_per_m2": {"r²SCAN+rVV10": -3.5, "r²SCAN": -4.04, "PBEsol": -3.66, "LDA": -2.71}, "e31_C_per_m2": {"r²SCAN+rVV10": -6.48, "r²SCAN": -6.65, "PBEsol": -6.89, "LDA": -4.68}, "e32_C_per_m2": {"r²SCAN+rVV10": -3.81, "r²SCAN": -3.79, "PBEsol": -4.14, "LDA": -2.96}, "e15_C_per_m2": {"r²SCAN+rVV10": -1.02, "r²SCAN": -0.8, "PBEsol": -1.19, "LDA": -0.73}, "e24_C_per_m2": {"r²SCAN+rVV10": 0.52, "r²SCAN": 0.44, "PBEsol": 0.58, "LDA": 0.51}, "d33f_pm_per_V": {"r²SCAN+rVV10": -4.3, "r²SCAN": -6.58, "PBEsol": -4.28, "LDA": -1.8}, "C11_C22_C33_GPa": {"r²SCAN+rVV10": [127, 343, 347], "r²SCAN": [105, 345, 330], "PBEsol": [110, 317, 327], "LDA": [217, 360, 355]}, "C23_C13_C12_GPa": {"r²SCAN+rVV10": [80, -7, 22], "r²SCAN": [82, -21, 28], "PBEsol": [72, -9, 12], "LDA": [91, 31, 62]}, "C44_C55_C66_GPa": {"r²SCAN+rVV10": [84, 35, 105], "r²SCAN": [82, 6, 91], "PBEsol": [77, 27, 97], "LDA": [81, 62, 117]}, "gap_eV": {"r²SCAN+rVV10": 3.34, "r²SCAN": 3.48, "PBEsol": 2.95, "LDA": 2.87, "HSE06": 4.63}, "lattice_constants_A": {"r²SCAN+rVV10": [5.292, 5.008, 5.048], "r²SCAN": [5.325, 5.022, 5.061], "PBEsol": [5.287, 5.007, 5.044], "LDA": [5.22, 4.968, 5.0]}, "what_explains_them_in_r²SCAN+rVV10": {"angles_deg": [91.6, 91.0, 91.0], "volume_per_cation_site_A3": 33.42, "density_g_per_cm3": 9.647, "by_element": {"Ti": {"coordination": 5.5, "bond_A": 1.983, "bader_charge_e": 2.36, "mean_born_charge_e": 5.36, "shift_against_O_pm_per_MV_per_cm": 2.15, "shift_against_O_pm_per_percent_of_strain": -3.14}, "Hf": {"coordination": 6.5, "bond_A": 2.127, "bader_charge_e": 2.73, "mean_born_charge_e": 5.26, "shift_against_O_pm_per_MV_per_cm": 1.26, "shift_against_O_pm_per_percent_of_strain": -1.84}, "O": {"coordination": 3.2, "bond_A": 2.106, "bader_charge_e": -1.34, "mean_born_charge_e": -2.64}}, "mean_stress_in_the_plane_GPa": 4.7, "anions'_mean_polar_shift_A": 0.225, "effective_polar_frequency_per_cm": 251, "ions'_part_of_the_permittivity_33": {"linear": 34.2, "between fields of ±1 MV/cm": 34.1}, "with_the_ions_clamped": {"e33_C_per_m2": 0.58, "C33_GPa": 445}, "ions'_part_of_e33_C_per_m2": {"linear": -4.08, "between strains of ±0.5%": -4.07}}}, "tetragonal (P4₂/nmc)": {"not_found": "It distorted past our own limits for counting it as that phase. It ended 0.34 Å rms from the pure tetragonal phase, with 0 atoms over 0.7 Å from its sites, and 44% of the way to the polar phase."}, "monoclinic (P2₁/c)": {"orientation": "It has its long axis (when stress-free) at about 55° to the film's normal, its twofold axis at about 55° to the film's normal and the normal within its obtuse angle.", "mean_static_permittivity": {"r²SCAN+rVV10": 21.3, "r²SCAN": 21.9, "PBEsol": 22.3, "LDA": 21.0}, "static_permittivity_normal_to_the_film": {"r²SCAN+rVV10": 23.0, "r²SCAN": 23.5, "PBEsol": 23.7, "LDA": 22.2}, "static_permittivity's_principal_values": {"r²SCAN+rVV10": [16.6, 23.5, 23.9], "r²SCAN": [16.6, 24.1, 25.0], "PBEsol": [17.1, 24.6, 25.1], "LDA": [16.5, 23.3, 23.3]}, "mean_optical_permittivity": {"r²SCAN+rVV10": 4.99, "r²SCAN": 4.96, "PBEsol": 5.42, "LDA": 5.46}, "gap_eV": {"r²SCAN+rVV10": 3.5, "r²SCAN": 3.48, "PBEsol": 3.11, "LDA": 3.12, "HSE06": 4.77}, "lattice_constants_A": {"r²SCAN+rVV10": [5.075, 5.262, 4.898], "r²SCAN": [5.103, 5.272, 4.913], "PBEsol": [5.073, 5.265, 4.891], "LDA": [5.018, 5.226, 4.848]}, "what_explains_them_in_r²SCAN+rVV10": {"angles_deg": [90.3, 95.4, 90.6], "volume_per_cation_site_A3": 32.55, "density_g_per_cm3": 9.904, "by_element": {"Ti": {"coordination": 6.2, "bond_A": 2.024, "bader_charge_e": 2.35, "mean_born_charge_e": 5.15, "shift_against_O_pm_per_MV_per_cm": 0.84}, "Hf": {"coordination": 6.7, "bond_A": 2.119, "bader_charge_e": 2.72, "mean_born_charge_e": 5.22, "shift_against_O_pm_per_MV_per_cm": 0.56}, "O": {"coordination": 3.4, "bond_A": 2.103, "bader_charge_e": -1.34, "mean_born_charge_e": -2.6}}, "mean_stress_in_the_plane_GPa": -2.5, "effective_polar_frequency_per_cm": 326, "ions'_part_of_the_permittivity_33": {"linear": 17.5, "between fields of ±1 MV/cm": 17.5}}}}, "changes": {"from": "HfO2 with Ti on 12.5% of the cation sites, as a (111) film at 0% biaxial strain", "the polar phase's static permittivity normal to the film": {"r²SCAN+rVV10": 6.1, "r²SCAN": 10.4, "PBEsol": 7.4, "LDA": 1.5, "methods_agree_on_the_sign": "yes"}, "the polar phase's e33, in C/m²": {"r²SCAN+rVV10": -1.62, "r²SCAN": -1.89, "PBEsol": -1.87, "LDA": -1.11, "methods_agree_on_the_sign": "yes"}, "the polar phase's d33 with its plane clamped, in pm/V": {"r²SCAN+rVV10": -1.44, "r²SCAN": -2.32, "PBEsol": -1.53, "LDA": -0.31, "methods_agree_on_the_sign": "yes"}}, "r²SCAN+rVV10_structure_of_the_polar_phase": {"cell_A": [[10.582, -0.14, -0.139], [-0.051, 10.014, -0.139], [-0.051, -0.14, 10.095]], "fractional_positions": {"Ti": "0.9722 0.9988 0.9935; 0.7787 0.5011 0.7415; 0.4691 0.4964 0.4885; 0.5277 0.2497 0.2536", "Hf": "0.9818 0.9899 0.5029; 0.0153 0.7626 0.7551; 0.0176 0.7620 0.2473; 0.9821 0.4889 0.9966; 0.9877 0.4931 0.4996; 0.0139 0.2572 0.7475; 0.0118 0.2537 0.2475; 0.7622 0.9908 0.7502; 0.7674 0.9950 0.2475; 0.7354 0.7534 0.9961; 0.7348 0.7548 0.4986; 0.7704 0.4968 0.2503; 0.7310 0.2616 0.0025; 0.7350 0.2632 0.5079; 0.4876 0.9889 0.9975; 0.4861 0.9919 0.5026; 0.5105 0.7440 0.7417; 0.5172 0.7569 0.2477; 0.4807 0.4825 0.0136; 0.5169 0.2616 0.7511; 0.2683 0.9952 0.7547; 0.2698 0.9959 0.2493; 0.2359 0.7570 0.0042; 0.2332 0.7614 0.5036; 0.2687 0.4949 0.7530; 0.2599 0.4909 0.2517; 0.2354 0.2521 0.0014; 0.2357 0.2577 0.5014", "O": "0.8576 0.8580 0.8726; 0.8854 0.8558 0.6246; 0.8599 0.8572 0.3720; 0.8947 0.8652 0.1188; 0.9325 0.5941 0.8243; 0.8183 0.5907 0.5771; 0.9335 0.5974 0.3280; 0.8205 0.5938 0.0768; 0.8529 0.3632 0.8693; 0.8957 0.3613 0.6226; 0.8563 0.3605 0.3744; 0.8869 0.3560 0.1225; 0.9307 0.0924 0.8313; 0.8195 0.0958 0.5811; 0.9304 0.0940 0.3297; 0.8193 0.0930 0.0725; 0.6080 0.8780 0.8715; 0.6350 0.8859 0.6219; 0.6130 0.8967 0.3728; 0.6419 0.8893 0.1213; 0.6858 0.6411 0.8146; 0.5661 0.6430 0.5649; 0.6808 0.6568 0.3225; 0.5720 0.6531 0.0750; 0.6001 0.3783 0.8967; 0.6587 0.3851 0.6542; 0.5941 0.3853 0.3964; 0.6354 0.3905 0.1415; 0.6772 0.1475 0.8343; 0.5743 0.1557 0.5797; 0.6818 0.1625 0.3232; 0.5697 0.1547 0.0892; 0.3581 0.8577 0.8758; 0.3881 0.8598 0.6266; 0.3630 0.8637 0.3753; 0.3948 0.8587 0.1250; 0.4329 0.5915 0.8357; 0.3226 0.6006 0.5820; 0.4308 0.5947 0.3297; 0.3179 0.5907 0.0804; 0.3560 0.3570 0.8798; 0.3974 0.3680 0.6261; 0.3470 0.3750 0.3872; 0.3887 0.3480 0.1388; 0.4335 0.0950 0.8282; 0.3217 0.0951 0.5763; 0.4364 0.1105 0.3273; 0.3174 0.0861 0.0693; 0.1040 0.8975 0.8909; 0.1352 0.8958 0.6336; 0.1122 0.8950 0.3827; 0.1487 0.8806 0.1385; 0.1803 0.6601 0.8247; 0.0701 0.6606 0.5775; 0.1807 0.6568 0.3295; 0.0704 0.6521 0.0759; 0.1093 0.3921 0.8749; 0.1419 0.3940 0.6248; 0.1051 0.3902 0.3735; 0.1348 0.3834 0.1239; 0.1804 0.1589 0.8207; 0.0695 0.1577 0.5731; 0.1818 0.1593 0.3199; 0.0650 0.1403 0.0705"}}, "run_times": ["one phase's search with PET-MAD, and its r²SCAN+rVV10 relaxations in our DFT code, 6 runs (96 atoms): 248 to 1,332 s each on 4 vCPUs (AMD EPYC).", "one phase's r²SCAN+rVV10 relaxations in our DFT code as a clamped film, with starts and steps from PET-MAD, 3 runs (96 atoms): 378 to 849 s each on 8 vCPUs (AMD EPYC, Intel Xeon).", "r²SCAN+rVV10 relaxations and responses to fields and strains, for 2 phases, in our DFT code (96 atoms): 3,050 s on 16 vCPUs (AMD EPYC).", "the phases relaxed again in r²SCAN, in our DFT code, with steps from PET-MAD (96 atoms): 184 s on 8 vCPUs (AMD EPYC).", "r²SCAN relaxations and responses to fields and strains, for 2 phases, in our DFT code (96 atoms): 1,679 s on 16 vCPUs (AMD EPYC).", "the phases relaxed again in PBEsol, in our DFT code, with steps from PET-MAD (96 atoms): 147 s on 8 vCPUs (AMD EPYC).", "PBEsol relaxations and responses to fields and strains, for 2 phases, in our DFT code (96 atoms): 1,444 s on 16 vCPUs (Intel Xeon 6975P-C).", "the phases relaxed again in LDA, in our DFT code, with steps from PET-MAD (96 atoms): 154 s on 8 vCPUs (Intel Xeon).", "LDA relaxations and responses to fields and strains, for 2 phases, in our DFT code (96 atoms): 1,790 s on 16 vCPUs (AMD EPYC).", "HSE06 single points in our DFT code, with a search for lower electronic states (96 atoms): 22 s on one H100."]}